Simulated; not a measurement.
{"formula": "PtTe", "space_group": "R-3m", "property": "sound speeds, the Debye temperature, and rough estimates of the thermal conductivity", "method": {"name": "Christoffel's equation for sound, starting from the crystal as relaxed in PBEsol", "program": "dft", "run_in": "PBEsol", "by_quantity": ["Debye temperature, longitudinal speed of sound, transverse speed of sound: PBEsol, from the elastic constants"], "in_general": "The elastic constants, from strained cells in the ground state's own method, give the speeds and the Debye temperature. Cahill's model gives the conductivity of a glass, and Slack's formula a rough one for the crystal, with no scattering calculated and the anharmonicity guessed from Poisson's ratio. In our test on 51 measured crystals, with r²SCAN's elastic constants, Slack's was typically off by a factor of 2.6, either way. The ground state's own program gives the stresses. Our own scripts fit the elastic constants to them, and apply the published formulas.", "caveats": ["PBEsol has no long-range dispersion forces, so any speed that rests on contacts between neutral layers, chains or molecules is unsure."]}, "notes": ["PBEsol has no long-range dispersion forces, so any speed that rests on contacts between neutral layers, chains or molecules is unsure."], "caution": "Some of these results are doubtful; see the notes after them.", "structure": {"cell": {"a": 3.964, "c": 19.828}, "sites": [["Pt", "6c", 0, 0, 0.1302], ["Te", "6c", 0, 0, 0.4015]], "relaxed_in": "PBEsol", "starting_structure": "a measured one from the Crystallography Open Database"}, "values": {"longitudinal_sound_speed_of_a_polycrystal_in_km/s": 3.03, "shear_sound_speed_of_a_polycrystal_in_km/s": 1.55, "Debye_mean_of_the_sound_speeds_in_km/s": 1.69, "highest_sound_speed_in_any_direction_in_km/s": 3.56, "lowest_sound_speed_in_any_direction_in_km/s": 1.22, "acoustic_impedance_of_a_polycrystal_in_MRayl": 36.1, "Debye_temperature_from_the_elastic_constants_in_K": 179, "least_lattice_thermal_conductivity_at_300_K_by_Cahill's_model_in_W/(m_K)": 0.42, "lattice_thermal_conductivity_at_300_K_by_Slack's_formula_in_W/(m_K)": null}, "notes_on_the_results": {"notes": ["Sound, from the elastic constants by the DFT code's PBEsol: in a polycrystal 3.03 km/s lengthwise and 1.55 in shear, from a bulk modulus of 71.2 GPa, a shear modulus of 28.5 GPa and a density of 11.92 g/cm³. Its acoustic impedance is 36.1 MRayl.", "The three waves' speeds in km/s are 3.46, 1.97 and 1.22 along a; 2.48, 1.58 and 1.58 along c. Over all directions they range from 1.22 to 3.56.", "Debye temperature: 179 K, from a mean speed of 1.69 km/s, which is over the single crystal's directions and weights the slowest waves most.", "Cahill's model gives 0.42 W/(m K) at 300 K for the conductivity that its lattice would have as a glass, which is roughly the least that it could have.", "In PBEsol it is a metal, whose electrons carry and scatter heat, so Slack's estimate is left out.", "A strain moves atoms by up to 0.06 Å, so a constant may depend on the strain's size."]}, "run_times": {"this_calculation": ["PBEsol relaxation in a fixed cell for the elastic constants, 5 runs (4 atoms, 19×19×19 k-mesh): from 35 s (4 steps) to 2.3 min (5 steps) on 16 vCPUs, summing to 6.9 min.", "PBEsol single point for the elastic constants (4 atoms, 19×19×19 k-mesh): 20 s on 4 vCPUs (AMD EPYC).", "Together these used 1.9 vCPU-hours."]}}